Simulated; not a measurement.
{"formula": "Ba2SrTeO6", "space_group": "R-3", "property": "point defect", "of": {"defect": "Sb on Te's site"}, "method": {"name": "HSE06 supercell at one k-point, with the atoms held where r²SCAN left them after a search in PBEsol, and corrected for its size", "program": "VASP 6.6.1, with our DFT code for the band gap and the permittivities, and pydefect 0.10.1 for the correction", "known_error": "Only two deep acceptors' levels were checked, which were 0.06 and 0.13 eV deeper than measured; it binds localised holes less deeply than our study in r²SCAN, by up to 2 eV in the widest gaps."}, "notes": ["Charges from +1 to −1 were calculated, in a supercell of 60 atoms whose images lie 10.4 Å apart. There, at one mean-value k-point, away from Γ, VASP relaxed eleven defect structures with PBEsol, and then, with r²SCAN, the best at each charge that the defect held. A relaxation stops, often at its first step in the second functional, once it is predicted to gain under 4 meV more in the first or 8 meV in the second, and that gain is counted. One that runs out of steps may have up to 50 meV left. The size correction (after Kumagai and Oba) uses a static permittivity of 15.0 to 19.5 by axis.", "VASP then ran HSE06 on four of the defect's structures and on the perfect cell, with the atoms held. Those are the states that were stable in r²SCAN or might become so, and the hybrid hasn't tested any other charge. The valence-band top is the perfect cell's highest level, moved by r²SCAN's step from its k-point to the true top, and the gap of 5.3 eV is HSE06's by our DFT code. These values leave out spin–orbit coupling, which hardly changes the ground state's gap.", "This Sb has no valence electron left to give once the defect's charge is −1, so at +1 the further holes are on the host's atoms. Only the nearest neighbours are listed, so longer bonds may be left out.", "The remaining notes are on the crystal's structure and ground state.", "The gap in r²SCAN is typically 20 to 30% too narrow, by our tests."], "caution": "Some of these results are doubtful; see the notes after them.", "values": {"host_band_gap_eV": 5.28, "stable_charges": [1, -1], "further_charges_may_be_stable": true, "transition_levels": [{"charges": "+1/-1", "above_valence_band_eV": 0.97, "below_conduction_band_eV": 4.31}]}, "structure": {"cell": {"a": 6.113, "c": 14.745}, "sites": [["Ba", "6c", 0, 0, 0.2516], ["Sr", "3a", 0, 0, 0], ["Te", "3b", 0, 0, 0.5], ["O", "18f", 0.0399, 0.4721, 0.2422]], "relaxed_in": "r²SCAN", "starting_structure": "a calculated one from the Materials Project"}, "ground_state": {"method": "r²SCAN", "program": "our DFT code", "energy_above_hull_meV_per_atom": 0, "magnetic_order": "none"}, "notes_on_the_results": {"notes": ["As the Fermi level rises through the gap, the defect's charge goes from +1 to −1. (+1/−1) lies 0.97 eV above the valence-band top and 4.31 eV below the conduction-band bottom. It takes more than one electron at once, but there the charge 0 lies 0.08 eV higher, so near that a negative U isn't shown.", "Counting from the valence-band top, the study from r²SCAN's energies, in the same gap, has (+1/0) unsettled at 0.54 eV; (0/−1) at 1.23 eV. That study's energy at a charge of 0 isn't plain r²SCAN's, whose self-interaction tends to spread a carrier. The trapped hole's energy is taken from its orbital, as calculated in the same structure without that carrier.", "At a charge of −1, it has 6 O at 1.99 Å, where Te had 6 O at 1.93 Å. At a charge of +1, it has 6 O at 1.91 to 2.14 Å, where Te had 6 O at 1.93 Å, and 2 O atoms have moved 0.7 to 0.9 Å off their sites, and two O have formed a bond of 1.51 Å.", "With self-interaction taken out, the study in r²SCAN traps a hole 1.23 eV from the valence-band top, at a charge of 0. Methods can differ by half an eV or more on such a carrier, even on one structure.", "HSE06 often makes so wide a gap too narrow, by a few tenths of an eV or, in the widest, by over 2 eV, so levels may lie further from one edge or both than is given, and one just inside the true gap may be missed."]}, "run_times": {"this_property": ["Our DFT code, r²SCAN single point (10 atoms, 4×4×4 k-mesh): 6 s on 4 vCPUs (AMD EPYC).", "Our DFT code, HSE06 single point with band energies (10 atoms, 3×3×3 k-mesh, bands at 4 k-points): 30 s on 16 vCPUs (AMD EPYC).", "Our DFT code, r²SCAN single point with band energies (10 atoms, 5×5×5 k-mesh, bands at 4 k-points): 7 s on 4 vCPUs (AMD EPYC).", "Our DFT code, r²SCAN DFPT Γ-point phonons, permittivity and Born charges with their ground state (10 atoms, 4×4×4 k-mesh, further k-points of its own for the field's response): 24 s on 16 vCPUs (AMD EPYC).", "pydefect, finite-size charge corrections, 17 runs: 2 to 3 s each on 4 vCPUs, summing to 40 s.", "Its runs, timed or not, include those on the perfect crystal, and the semilocal search for the defect's structures."]}}